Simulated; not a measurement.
{"formula": "LaZrCo10", "space_group": "Pmmm", "property": "Bader charges", "method": {"name": "r²SCAN, with Bader's analysis of the density", "program": "our DFT code", "known_error": "In our tests on over 100 crystals, our DFT code's and VASP's mean charges of an element differed by 0.01 e in the median, and by about 0.3 e at most, in perchlorates, where our DFT code's match a calculation with all the electrons."}, "notes": ["Sites are numbered by element in the order of the structure's list, and are given only where an element's atoms differ by 0.05 e or more.", "A Bader charge is not an oxidation state: in a salt it's usually smaller, and in an alloy it also counts how the atoms share the space.", "Our own script averages the atoms' charges, and gives any maximum of the density on a bond between two like atoms of a non-metal or metalloid to those atoms.", "Electrons between the atoms, as in an electride, count as an atom's unless the density has a maximum there.", "The remaining notes are on the crystal's structure and ground state.", "r²SCAN puts the magnetic metals Cr, Fe and Co too low in energy beside many of their compounds, so one that has been made can seem unstable, most of all where that element is among its competing phases.", "r²SCAN can give a metal moments that are too large, or that the real one lacks, and can choose the wrong order."], "values": {"mean_charges_e": {"La": 1.4, "Zr": 1.65, "Co": -0.3}, "charges_of_unlike_sites_e": {"Co1": -0.29, "Co2": -0.27, "Co3": -0.35, "Co4": -0.34, "Co5": -0.28}, "mean_basin_volumes_Å3": {"La": 19.7, "Zr": 13.9, "Co": 13.2}}, "structure": {"cell": {"a": 3.932, "b": 4.849, "c": 8.684}, "sites": [["La", "1a", 0, 0, 0], ["Zr", "1g", 0, 0.5, 0.5], ["Co", "1d", 0.5, 0, 0.5], ["Co", "1f", 0.5, 0.5, 0], ["Co", "2q", 0, 0, 0.3492], ["Co", "2r", 0, 0.5, 0.189], ["Co", "4v", 0.5, 0.2569, 0.2635]], "relaxed_in": "r²SCAN", "starting_structure": "a calculated one from the Alexandria database"}, "ground_state": {"method": "r²SCAN", "program": "our DFT code", "energy_above_hull_meV_per_atom": 68, "magnetic_order": "ferromagnetic"}, "run_times": {"this_property": ["Our DFT code, r²SCAN single point with Bader charges (12 atoms, 504 k-points, spin-polarised): 36 s on 16 vCPUs (AMD EPYC)."]}}